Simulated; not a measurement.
{"formula": "ZnSiP2", "space_group": "I-42d", "property": "vacancy", "of": {"defect": "Si vacancy", "ends_as": "P on Si's site beside a vacancy of P", "charge": 0}, "method": {"name": "r²SCAN supercell, relaxed in a fixed cell", "program": "dft", "known_error": "In 25 pure metals the vacancy's energy was 0.3 eV from the measured one on average and up to 1.1 eV off, and five vacancies other than O's in compounds with a gap were 0.2 to 1.1 eV too low; no alloy or metallic compound was checked, and of magnetic compounds only two oxides, whose O vacancies were 0.3 and 0.9 eV too high."}, "notes": ["It is in a supercell of 64 atoms that repeats every 10.8 Å.", "In the compound the chemical potential of Si is at most its element's, and wherever it is lower, the vacancy costs less by as much.", "Only the neutral defect was calculated, though in a crystal with a gap a charged one may cost less.", "The remaining notes are on the crystal's structure and ground state.", "The gap in r²SCAN is typically 20 to 30% too narrow, by our tests."], "caution": "Some of these results are doubtful; see the notes after them.", "values": {"formation_energy_with_its_atom_put_in_its_element_eV": 3.27, "element_as": "Si (space group Fd-3m)", "change_of_net_moment_muB": 0.0}, "structure": {"cell": {"a": 5.378, "c": 10.466}, "sites": [["Zn", "4a", 0, 0, 0], ["Si", "4b", 0, 0, 0.5], ["P", "8d", 0.2668, 0.25, 0.125]], "relaxed_in": "r²SCAN", "starting_structure": "a calculated one from the Open Quantum Materials Database"}, "ground_state": {"method": "r²SCAN", "program": "dft", "energy_above_hull_meV_per_atom": 0, "magnetic_order": "none"}, "notes_on_the_results": {"notes": ["With no atom moved, it would take 5.32 eV in a run without spin, and perhaps far less with spin.", "Relaxing moves the nearest atoms: 4 P by between 2.14 Å inwards and 0.03 Å outwards. One P atom moves into the empty site and leaves its own, so the defect is an antisite beside a vacancy of P. The distances that shorten by 0.4 Å or more, to under 3.6 Å, are 3 P–P from 3.68 to 2.24 Å.", "The crystal's gap in r²SCAN is 1.55 eV, and the vacancy leaves no level deep in it, and no free electrons or holes. Its filled levels lie up to about 0.3 eV above the valence band.", "A learned potential (PET-OMat) gave DFT its first guess. It also pushed the atoms around this vacancy to look for other minima, and the lowest that it reached in that way led DFT to the form that counts. Such a search can miss a still lower one. Four further starting structures for DFT had a new bond or two between the vacancy's anions. Those gave no clearly lower form. Also relaxed: the same site from the undistorted crystal, 1.43 eV higher (its largest move is P's 0.66 Å and its shortest new contact is P–P at 2.37 Å)."]}, "run_times": {"this_property": ["The learned potential PET-OMat, relaxations of a supercell with a vacancy (63 atoms, 1 defect position): 34 s on 16 vCPUs (Intel Xeon).", "r²SCAN relaxation in a fixed cell, 7 runs (9 k-points): from 26 s (63 atoms, 5 steps) to 91 s (63 atoms, 13 steps) on 16 vCPUs (AMD EPYC), summing to 6.2 min.", "r²SCAN single point, 14 runs (63 atoms): from 12 s (9 k-points) to 44 s (9 k-points, spin-polarised) on 16 vCPUs (AMD EPYC), summing to 7.3 min.", "r²SCAN single point, 2 runs (8 atoms): 5 s (72 k-points) and 6 s (128 k-points) on 4 vCPUs (AMD EPYC).", "Together these used 3.8 vCPU-hours.", "Its runs, timed or not, include those on the perfect crystal, but not any shared ones behind its element's energy."]}}